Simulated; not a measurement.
{"formula": "Cd3BeS4", "space_group": "I-42m", "property": "point defect", "of": {"defect": "F on S's site"}, "method": {"name": "r²SCAN supercell at one k-point, searched from several starting structures in PBEsol, corrected for its size, and set against HSE06's band edges", "program": "VASP 6.6.1, with our DFT code for the band edges and the permittivity, and pydefect 0.10.1 for the correction"}, "notes": ["Charges from +1 to −1 were calculated, in a supercell of 48 atoms whose images lie 10.5 Å apart. There, at one mean-value k-point, away from Γ, VASP relaxed eleven defect structures with PBEsol, and then, with r²SCAN, the best at each charge that the defect held. A relaxation stops, often at its first step in the second functional, once it is predicted to gain under 4 meV more in the first or 8 meV in the second, and that gain is counted. One that runs out of steps may have up to 50 meV left. The size correction (after Kumagai and Oba) uses a static permittivity of 8.9 to 9.2 by axis.", "The remaining notes are on the crystal's structure and ground state.", "The gap in r²SCAN is typically 20 to 30% too narrow, by our tests."], "caution": "Some of these results are doubtful; see the notes after them.", "structure": {"cell": {"a": 5.634, "c": 11.119}, "sites": [["Cd", "2a", 0, 0, 0], ["Cd", "4d", 0, 0.5, 0.25], ["Be", "2b", 0, 0, 0.5], ["S", "8i", 0.2186, 0.2186, 0.3887]], "relaxed_in": "r²SCAN", "starting_structure": "a calculated one from the Alexandria database"}, "values": {"host_band_gap_eV": 2.71, "stable_charges": [1, -1], "further_charges_may_be_stable": true, "transition_levels": [{"charges": "+1/-1", "above_valence_band_eV": 1.92, "below_conduction_band_eV": 0.79}], "formation_energy_with_fermi_level_at_valence_band_top_eV": {"+1": -0.14, "-1": 3.69}, "formation_energy_with_fermi_level_in_mid_gap_eV": 1.21, "growth_for_these_energies": {"favours_the_defect": "most", "chemical_potentials_from_elements_at_0_K_eV": {"F": -4.84, "S": -1.62}, "in_equilibrium_with": ["the phases into which the crystal would decompose, in its place", "elemental Cd", "solid BeS from the Materials Project", "solid CdS from the Materials Project", "solid BeF₂ from the Materials Project"]}}, "ground_state": {"method": "r²SCAN", "program": "our DFT code", "energy_above_hull_meV_per_atom": 32, "magnetic_order": "none"}, "notes_on_the_results": {"notes": ["Aligned by the mean electrostatic potential, HSE06's valence-band top lies 0.39 eV below r²SCAN's, and its conduction-band bottom 0.16 eV above r²SCAN's, whose gap is 2.15 eV with the supercell's settings. Unless it is said below, a deep level stays put while those edges move, so its depth changes by that edge's shift.", "The level (+1/−1) is where those two charges cross, but the charge 0 may be stable between them, since the search for a trapped electron found only one that has at most a quarter of its orbital on any one atom, and whose depth this method can't give. Such a carrier can still be a small polaron that one atom shares with its neighbours. By r²SCAN or r²SCAN+rVV10, with the self-interaction taken out, most that we examined had over two thirds of their orbital on seven atoms. The charge of −1 may not be stable at all, since the state at a charge of 0 may lie lower.", "At a charge of +1, it has 1 Be at 1.51 Å, where S had 1 Be at 2.14 Å and 3 Cd at 2.53 to 2.56 Å (of which 3 Cd are now 2.84 to 3.41 Å away), and lies 0.5 Å off the site. At a charge of −1, it has 1 Be at 1.50 Å and 2 Cd at 2.53 to 2.62 Å, where S had 1 Be at 2.14 Å and 3 Cd at 2.53 to 2.56 Å (of which 1 Cd is now 2.99 Å away), and lies 0.9 Å off the site.", "These energies put the crystal 32 meV per atom above its competing phases of other formulas, so it is taken as level with them, which narrows the chemical potentials' range or fixes them.", "These further numbers aren't settled. A state at a charge of 0 isn't counted, since a carrier might trap itself more deeply. If it is counted, then by r²SCAN's own states, at +1, 0 and −1, the metastable (+1/0) lies 0.56 eV below the conduction-band bottom. At a charge of 0 the search for a trapped electron found one that is bound by 0.77 eV, but only 21% of it lies on its leading atom. The distortion that traps the electron costs 1.02 eV, so that its light would peak at 0.91 eV.", "F₂ is taken as no richer than at 1000 K and 1 bar, and all else is at 0 K. With the Fermi level less than 0.14 eV above the valence-band top its energy is below zero, so it would form until it had pushed the Fermi level back.", "Only the nearest neighbours are listed, so longer bonds may be left out. HSE06 often makes so wide a gap too narrow, by a few tenths of an eV or, in the widest, by over 2 eV, so levels may lie further from one edge or both than is given, and one just inside the true gap may be missed. The edges' error also passes into the formation energies of charged states, and of those with a shallow or localised carrier."], "on_the_method": {"known_error": "Twenty donors' levels were 0.15 eV from measured ones on average, but the seven deeper than 0.1 eV were 0.4 off and the worst 1.4; formation energies were 0.5 eV off for Schottky and Frenkel pairs, nearly all in halides, and a like calculation of neutral oxygen vacancies was 0.8 eV off."}}, "run_times": {"this_property": ["Our DFT code, r²SCAN single point (8 atoms, 75 k-points): 5 s on 4 vCPUs (AMD EPYC 9R45).", "Our DFT code, HSE06 single point with band energies (8 atoms, 75 k-points, bands at 2 k-points): 43 s on 16 vCPUs (Intel Xeon).", "Our DFT code, r²SCAN single point with band energies (8 atoms, 5×5×5 k-mesh, bands at 4 k-points): 8 s on 4 vCPUs (Intel Xeon Platinum 8175M).", "Our DFT code, r²SCAN DFPT Γ-point phonons, permittivity and Born charges with their ground state (8 atoms, 5×5×5 k-mesh, further k-points of its own for the field's response): 28 s on 16 vCPUs (AMD EPYC).", "pydefect, finite-size charge corrections, 16 runs: 2 to 3 s each on 4 vCPUs (AMD EPYC), summing to 41 s.", "Its runs, timed or not, include those on the perfect crystal, and any on an element, but not those behind its hull of competing phases."]}}